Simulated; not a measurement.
{"title": "A matched pair for the selective deposition of Ru: RuO₄, with Si(nPr)(OMe)₃ as the inhibitor, on Ru(0001) and on SiO₂", "precursor": "RuO₄ [ruthenium tetroxide]", "inhibitor": "Si(nPr)(OMe)₃ [trimethoxy(propyl)silane]", "co-reactant": "H₂ [hydrogen]", "series": ["Selective deposition: each precursor, after Si(nPr)(OMe)₃ [trimethoxy(propyl)silane], on two surfaces. The first is bare Ru(0001), and the second is amorphous SiO₂ with 4.1 OH per nm²", "Selective deposition: RuO₄ [ruthenium tetroxide], after each inhibitor, on two surfaces. The first is bare Ru(0001), and the second is amorphous SiO₂ with 4.1 OH per nm²"], "method": "Plane-wave PAW DFT, on periodic slabs. Learned potentials quenched any glass and proposed the poses and paths, and r²SCAN+rVV10 refined the lowest, so it gives the structures, bond lengths and charges. The other functionals' energies are single points on those structures, with hybrids only where the slab has a gap. A lower pose or path may exist, and only a few sorts of first reaction were searched. On a layer those were up to three sorts at what is left of the surface, and one attack on the inhibitor.", "known_errors": "Such calculations failed our test of whether they predict a measured selectivity. A kinetic rule, which we fixed beforehand, turned their energies into a call of growth on one surface, on the other, or with no selectivity. It was right for 22 of 50 published cases (44%), where always saying “no selectivity” is right for 25. Of the 25 selective cases it got 6 and had 3 backwards, and it called 9 of the other 25 selective. Where all the functionals agreed it was right for 19 of 38. On 24 further cases it got 11, as does that same guess. This tests the slabs, the energies and that rule together, and says nothing of any one energy's accuracy. The simpler comparisons of rates that are given here weren't tested themselves, and neither they nor the methods' agreement should be read as a forecast of whether or where a film grows. Each surface is one small, ideal patch, which is taken to stay as it is. A rate is that of the most reactive site that was found, however scarce, so a face with few such sites can seem as reactive as one with many. Steps, grain boundaries, dirt, later reactions, the precursor's decomposition in the gas and the growth of nuclei are left out, so a ratio of first steps' rates isn't a film's selectivity. This method's transition states missed our check against measurements: r²SCAN+rVV10 put 18 of 19, mostly of small molecules on silicon and metals, lower against the gas than experiments do, and was off by 0.38 eV on average (76% of their mean size, or 3.7 decades in a rate at 250 °C), and rev-vdW-DF2 by 0.30 eV (59%). A second check judged r²SCAN+rVV10's mean errors by pass marks that we fixed beforehand. Its measurements are mostly of small molecules, and its desorptions mostly of weakly bound ones, near 200 K. The 55 free-energy barriers to desorption from metals were 22% off, mostly too high, which passes, but is no better than guessing one value for all (rev-vdW-DF2 was 30% off, mostly too low, and misses). Without Au and Ag r²SCAN+rVV10's error is 32%, which would miss. The 31 on bare oxides and graphite were 18% off, which passes (rev-vdW-DF2 was 29% off, and misses). The 20 prefactors of desorption were 1.5 decades off, mostly too high, which only just passes, but is no better than guessing one value for all. The 16 free-energy barriers to a first reaction on metals were 26% off, mostly too low, which misses (rev-vdW-DF2 was 26% off, mostly too low, and misses). The 14 free-energy barriers to a layer's decomposition on metals were 51% off, mostly too high, which misses, and is no better than guessing one value for all (rev-vdW-DF2 was 50% off, and misses). The worst was four times too high, in a perfect layer that left its fragments no free site, and 3 more layers gave no value. The 10 chances that a precursor reacts at a collision were 4.2 decades off, too high in 8, which misses, and is no better than guessing one value for all (rev-vdW-DF2 was 4.0 decades off, too high in 8, and misses). About half of those references are our estimates from the dose that saturates a face, whereas the calculation is for its best site. The 12 chances that H₂ or CH₄ reacts at a collision with a metal were 1.6 decades off, too high in 12, which passes (rev-vdW-DF2 was 1.0 decades off, too high in 10, and passes). The 43 full layers' densities were 27% off, which misses. On metals the outcome was right for 42 of 43 molecules that react on heating, and 18 of 27 that leave whole, which misses. Another 5 of its slowest cases hadn't ended. No rate was checked for a precursor of Mo, Ru or Hf, on a native oxide, or for any precursor on a layer. The SiO₂ slab isn't in its lowest form. The values here count from the slab as it was prepared, unless they say otherwise.", "definitions": "Energies are electronic ones, in eV, with no zero-point term. A binding energy, a top and a reaction energy count from the surface and the molecule apart, and are negative where they lie lower. A reaction's top is its highest saddle, or what stands in for one, and its products may lie higher still. Its barrier is that top above the whole molecule's bound state, as it's given. No barrier was searched between that state and the gas or a path's start, so the desorption barrier is taken as the binding's size. A reaction's values are those of the site where its path was followed, and its product may lie lower at another. A table of the fastest reaction's rates takes each method's own fastest at each temperature. But on a layer each reaction's way in from the gas was followed too, and gives the top where it's the harder step. A layer's loss counts from the intact layer, with any co-reactant apart. It's that of one of the better-held molecules, so a weaker one may go sooner, and the last ones later. A method that has no value for it is given r²SCAN+rVV10's in the fates. Those and the uptakes are a freshly dosed layer's, before any co-reactant. A star marks what is bound to the surface, and ·H a molecule or ligand that has taken up a hydrogen.", "rates": {"about": "Rates are by transition-state theory, from each named method's energies on r²SCAN+rVV10's structures, with a value for each temperature. The spread is the range of the methods' logarithms. rev-vdW-DF2 and optB88-vdW are close kin, so their agreement shows little. Gases are ideal, with their translation, rigid rotation, symmetry number and spin. Calculated vibrations are r²SCAN+rVV10's harmonic ones, of the whole molecule and of the surface's light atoms that it engages. A small imaginary one counts as real, and any under 50 cm⁻¹ is raised to that. Vibrations from the clean face are r²SCAN+rVV10's harmonic ones for the same sort of state without the inhibitor, so they leave out any entropy that crowding takes. Estimated vibrations come from a rule of ours, which turns a gas's rigid motions into soft vibrations and is fitted to calculated ones, so their prefactors are only typical ones. On 919 calculated states, most of them outside that fit, it misses the free energy's thermal part by 12% on average (about 13-fold in a rate at 280 °C), and by far more with bulky ligands, so it's shifted to match a like calculated state where there is one. Every site is taken to cover 0.2 nm², to match the calculated one, to ignore its neighbours and to trap each molecule that strikes it while it's empty. Desorption follows from that by detailed balance. “At once” marks a constant over kT/h, about 10¹³ s⁻¹, where this theory fails and no spread is given. A reaction's rate is how fast an unreacted site is converted for good, if that were its only reaction. A product can fall back until its by-product leaves, or until a further step uses it up, which is assumed to take a second. Only the time that a site spends unreacted is counted, so a rate can exceed that step's. A reaction with no barrier, whose product lies below the bound molecule, is taken straight from the gas, with no wait as that molecule, so its rate is an upper limit. A layer's group that leaves as a molecule counts as lost only once it's in the gas. An H atom that splits off an arriving molecule on a metal is assumed not to return. The rate includes the wait for a molecule, so it can't exceed the collisions, and methods that all reach that limit may still differ on the barrier. Tunnelling, other conformers and a weakly bound molecule's free gliding are left out, so the spread isn't the whole error. These are single steps on an ideal face, and not rates of growth.", "celsius": [150, 250, 350], "pressures_Pa": {"precursor": 10, "inhibitor": 100, "co-reactant": 100}}, "surfaces": {"Ru(0001)": {"is": "bare Ru(0001)", "work_function_eV": {"r²SCAN+rVV10": 5.15}}, "SiO₂": {"is": "amorphous SiO₂ with 4.1 OH per nm²", "note": "This is one patch of 1.5 nm² of one glass, whose sites differ from each other and from other patches'. It has strained small rings, and hollows about 5 Å deep.", "slab's_band_edges_from_the_vacuum_eV": {"r²SCAN+rVV10": {"highest_filled": -8.15, "lowest_empty": -1.93}, "HSE06-D3(BJ)": {"highest_filled": -9.09, "lowest_empty": -1.75}}}}, "precursor_on_the_clean_surfaces": {"Ru(0001)": {"cell": "1.01 nm², 64 atoms before the gas, 3×3 k-points and 540 eV", "doubts": ["Some of these results are doubtful; see the notes after them."], "whole_molecule": {"held_by": "9 bonds between its O and the face's Ru and 1 bond between its Ru and the face's Ru", "shortest_distances_Å": {"its O to the face's Ru": 2.13, "its Ru to the face's Ru": 2.78}, "its_most_stretched_bond": "Ru–O, by 17%", "bader_charge_of_the_bound_molecule_e": -1.9, "binding_energy_eV": {"r²SCAN+rVV10": -4.76, "rev-vdW-DF2": -4.09, "optB88-vdW": -4.15, "spread": "0.67 eV (14%)"}, "vibrations": "calculated", "desorption": {"log10_prefactor_per_second_at_250_C": 16.8, "log10_rate_constant_per_second": {"r²SCAN+rVV10": [-39.2, -28.5, -21.2], "rev-vdW-DF2": [-31.1, -21.9, -15.7], "optB88-vdW": [-31.9, -22.5, -16.2], "spread": [8.1, 6.6, 5.5]}}}, "fastest_reaction_by_r²SCAN+rVV10_at_250_C": {"equation": "RuO₄ → RuO₃* + O*", "doubts": ["Some of these results are doubtful; see the notes after them."], "sort": "scission of its Ru–O bond", "lengths_at_its_top_Å": {"Ru–O, parting": 2.31}, "bader_charge_of_the_gas's_atoms_at_its_end_e": -2.4, "reaction_energy_eV": {"r²SCAN+rVV10": -5.64, "rev-vdW-DF2": -4.83, "optB88-vdW": -4.86, "spread": "0.81 eV (14%)"}, "vibrations": "calculated", "notes_on_the_results": {"doubts": ["One of its bonds parts where no saddle was located, so its saddle is that of another stage.", "Its reaction energy is that of a lower form of the product, to which no way was calculated."]}}, "notes_on_the_results": {"doubts": ["The search for poses also met a reacted state (RuO₄ → RuO₂* + O* + O*) at about -6.7 eV in r²SCAN+rVV10, below the bound molecule and every product on the surface that is given. No path to it is given, so the molecule may be held more firmly than these values and rates suggest.", "One of its paths starts from a minimum at about -5.3 eV in r²SCAN+rVV10, which lies below the bound molecule but wasn't counted as whole. A molecule that settles there is held more firmly, and may face higher barriers, than is given."]}}, "SiO₂": {"whole_molecule": {"held_by": "no bond or hydrogen bond, going by distances", "shortest_distances_Å": {"its Ru to the face's O": 3.24}, "bader_charge_of_the_bound_molecule_e": -0.02, "binding_energy_eV": {"r²SCAN+rVV10": -0.64, "rev-vdW-DF2": -0.49, "optB88-vdW": -0.7, "HSE06-D3(BJ)": -0.7, "ωB97M-V": -0.62, "spread": "0.21 eV (33%)"}, "vibrations": "calculated", "desorption": {"log10_prefactor_per_second_at_250_C": 15.2, "log10_rate_constant_per_second": {"r²SCAN+rVV10": [8.9, 10.1, 10.9], "rev-vdW-DF2": [10.6, 11.5, 12.1], "optB88-vdW": [8.2, 9.5, 10.4], "HSE06-D3(BJ)": [8.2, 9.6, 10.5], "ωB97M-V": [9.1, 10.3, 11.1], "spread": [2.4, 2.0, 1.7]}}}, "fastest_reaction_by_r²SCAN+rVV10_at_250_C": {"equation": "O–H* + RuO₄ → O–RuO₃(OH)*", "doubts": ["Some of these results are doubtful; see the notes after them."], "sort": "addition of the face's O–H to its oxo ligand", "lengths_at_its_top_Å": {"O–H, parting": 1.39, "H–O, forming": 1.07, "Ru–O, forming": 2.22}, "bader_charge_of_the_gas's_atoms_at_its_end_e": -0.1, "reaction_energy_eV": {"r²SCAN+rVV10": 0.51, "rev-vdW-DF2": 0.62, "optB88-vdW": 0.41, "HSE06-D3(BJ)": 0.64, "ωB97M-V": 0.67, "spread": "0.26 eV (51%)"}, "vibrations": "calculated", "log10_prefactor_per_second_at_250_C": 11.0, "notes_on_the_results": {"doubts": ["By r²SCAN+rVV10 at 250 °C its product mostly falls back, so its rate rests on the assumed further step, and would be higher if that is quicker."]}}}}, "inhibitor_on_the_clean_surfaces": {"Ru(0001)": {"cell": "1.01 nm², 64 atoms before the gas, 3×3 k-points and 540 eV", "whole_molecule": {"held_by": "2 bonds between its O and the face's Ru", "shortest_distances_Å": {"its O to the face's Ru": 2.26}, "bader_charge_of_the_bound_molecule_e": -0.05, "binding_energy_eV": {"r²SCAN+rVV10": -1.86, "rev-vdW-DF2": -1.43, "optB88-vdW": -1.58, "spread": "0.43 eV (23%)"}, "vibrations": "calculated", "desorption": {"log10_prefactor_per_second_at_250_C": 20.2, "log10_rate_constant_per_second": {"r²SCAN+rVV10": [-1.2, 2.9, 5.6], "rev-vdW-DF2": [3.9, 7.0, 9.1], "optB88-vdW": [2.1, 5.6, 7.9], "spread": [5.1, 4.1, 3.5]}}}, "fastest_reaction_by_r²SCAN+rVV10_at_250_C": {"equation": "Si(nPr)(OMe)₃ → C₆H₁₅O₃Si* + H*, by C–H scission", "doubts": ["Some of these results are doubtful; see the notes after them."], "sort": "scission of one of its C–H bonds", "lengths_at_its_top_Å": {"C–H, parting": 1.5}, "bader_charge_of_the_gas's_atoms_at_its_end_e": -0.64, "reaction_energy_eV": {"r²SCAN+rVV10": -2.33, "rev-vdW-DF2": -1.81, "optB88-vdW": -1.79, "spread": "0.54 eV (23%)"}, "vibrations": "calculated and estimated", "log10_prefactor_per_second_at_250_C": 11.0, "notes_on_the_results": {"doubts": ["By r²SCAN+rVV10 at 250 °C its H could return within a second, so its rate holds only if that H is carried off.", "Its reaction energy is that of a lower form of the product, to which no way was calculated."]}}, "other_reactions": [{"equation": "Si(nPr)(OMe)₃ → Si(nPr)(OMe)₂* + OMe*", "doubts": ["Some of these results are doubtful; see the notes after them."], "r²SCAN+rVV10": {"reaction_energy_eV": -2.34}, "notes_on_the_results": {"doubts": ["At 250 °C its product mostly falls back.", "Its reaction energy is that of a lower form of the product, to which no way was calculated."]}}]}, "SiO₂": {"whole_molecule": {"held_by": "2 hydrogen bonds between its O and the face's H", "shortest_distances_Å": {"its O to the face's H": 1.68}, "bader_charge_of_the_bound_molecule_e": 0.07, "binding_energy_eV": {"r²SCAN+rVV10": -1.42, "rev-vdW-DF2": -1.36, "optB88-vdW": -1.7, "HSE06-D3(BJ)": -1.54, "ωB97M-V": -1.47, "spread": "0.34 eV (24%)"}, "vibrations": "calculated", "desorption": {"log10_prefactor_per_second_at_250_C": 20.5, "log10_rate_constant_per_second": {"r²SCAN+rVV10": [4.8, 7.8, 9.9], "rev-vdW-DF2": [5.6, 8.5, 10.4], "optB88-vdW": [1.5, 5.2, 7.6], "HSE06-D3(BJ)": [3.4, 6.7, 8.9], "ωB97M-V": [4.3, 7.4, 9.5], "spread": [4.1, 3.3, 2.8]}}}, "fastest_reaction_by_r²SCAN+rVV10_at_250_C": {"equation": "O–H* + Si(nPr)(OMe)₃ → O–Si(nPr)(OMe)₂* + MeOH", "sort": "exchange of its OMe with the face's O–H", "lengths_at_its_top_Å": {"O–H, parting": 1.36, "Si–O, parting": 1.78, "H–O, forming": 1.08, "Si–O, forming": 2.09}, "reaction_energy_with_the_by_product_in_the_gas_eV": {"r²SCAN+rVV10": -0.9, "rev-vdW-DF2": -0.85, "optB88-vdW": -1.02, "HSE06-D3(BJ)": -1.0, "ωB97M-V": -0.91, "spread": "0.17 eV (19%)"}, "desorption_barrier_of_the_by_product_eV": {"r²SCAN+rVV10": 0.4, "rev-vdW-DF2": 0.32, "optB88-vdW": 0.43, "HSE06-D3(BJ)": 0.33, "ωB97M-V": 0.39, "spread": "0.11 eV (27%)"}, "vibrations": "calculated", "log10_prefactor_per_second_at_250_C": 12.0}}}, "inhibitor_layers": {"Ru(0001)": {"form": "a layer of SiC₆H₁₅O₃ from Si(nPr)(OMe)₃, held by C–Ru and O–Ru bonds (Si(nPr)(OMe)₃ → SiC₆H₁₅O₃* + ½ H₂)", "molecules_in_the_cell": 3, "molecules_per_nm2": 1.9, "height_Å": 6.3, "bonds_to_the_face": {"C–Ru": {"for_each_molecule": 1.0, "mean_Å": 2.18}, "O–Ru": {"for_each_molecule": 2.0, "mean_Å": 2.29}}, "share_of_the_face_hidden_from_above": 0.91, "widest_opening_from_above_Å": 1.5, "widest_opening_with_one_missing_Å": 5.5, "energy_of_adding_the_first_eV": {"r²SCAN+rVV10": -1.76, "rev-vdW-DF2": -1.34, "optB88-vdW": -1.39, "spread": "0.42 eV (24%)"}, "loss_by_heat": {"equation": "C₆H₁₅O₃Si* → C₆H₁₄O₃Si + H*", "doubts": ["Some of these results are doubtful; see the notes after them."], "note": "In r²SCAN+rVV10 its top is crossed far faster than this, and the rate is set by the escape of what leaves.", "reaction_energy_with_the_by_product_adsorbed_eV": {"r²SCAN+rVV10": -0.1, "rev-vdW-DF2": -0.06, "optB88-vdW": 0.03, "spread": "0.13 eV (130%)"}, "reaction_energy_with_the_by_product_in_the_gas_eV": {"r²SCAN+rVV10": 2.07, "rev-vdW-DF2": 1.68, "optB88-vdW": 1.92, "spread": "0.39 eV (19%)"}, "vibrations": "calculated", "log10_rate_per_molecule_per_second": {"r²SCAN+rVV10": [-3.8, 1.1, 4.4], "rev-vdW-DF2": [1.3, 5.2, 7.8], "optB88-vdW": [-0.5, 3.7, 6.5], "spread": [5.1, 4.1, 3.4]}, "notes_on_the_results": {"doubts": ["The layer is crowded, in that its weakest molecule gains 0.7 eV less than a lone one in r²SCAN+rVV10. Any one molecule's loss can relieve that, so a fast loss may only thin the layer.", "Its molecules also rest on the face by a fully bonded N, O or S. Scissions at that atom weren't searched, so the layer may go far sooner than this."]}}}, "SiO₂": {"form": "a layer of SiC₅H₁₃O₂ from Si(nPr)(OMe)₃, held by Si–O bonds, in place of some of the face's H (Si(nPr)(OMe)₃ + H* → SiC₅H₁₃O₂* + CH₄O)", "molecules_in_the_cell": 4, "molecules_per_nm2": 2.8, "height_Å": 4.7, "bonds_to_the_face": {"Si–O": {"for_each_molecule": 1.0, "mean_Å": 1.64}}, "hydrogen_bonds": {"the face's O–H to its O": {"for_each_molecule": 0.2, "mean_Å": 1.66}}, "share_of_the_face_hidden_from_above": 0.97, "widest_opening_from_above_Å": 0.7, "widest_opening_with_one_missing_Å": 4.2, "face's_protons_left_in_the_cell": {"O–H": 2}, "energy_of_adding_the_first_eV": {"r²SCAN+rVV10": -0.97, "rev-vdW-DF2": -0.94, "optB88-vdW": -1.12, "HSE06-D3(BJ)": -1.1, "ωB97M-V": -1.0, "spread": "0.18 eV (19%)"}, "loss_by_heat": {"equation": "C₅H₁₃O₂Si* + H* → C₃H₈ + C₂H₆O₂Si*", "doubts": ["The step C₅H₁₃O₂Si* + H* → C₃H₈ + C₂H₆O₂Si* uses up a cell's 2 remaining acidic H, so by itself it can take at most 2 of its 4 molecules, and only thins the layer.", "Some of these results are doubtful; see the notes after them."], "reaction_energy_with_the_by_product_in_the_gas_eV": {"r²SCAN+rVV10": -0.63, "rev-vdW-DF2": -0.66, "optB88-vdW": -0.49, "HSE06-D3(BJ)": -0.66, "ωB97M-V": -0.55, "spread": "0.17 eV (27%)"}, "vibrations": "calculated", "log10_rate_per_molecule_per_second": {"r²SCAN+rVV10": [-17.2, -11.5, -7.6], "rev-vdW-DF2": [-16.5, -10.9, -7.1], "optB88-vdW": [-17.7, -11.9, -8.0], "HSE06-D3(BJ)": [-17.9, -12.1, -8.1], "ωB97M-V": [-19.4, -13.3, -9.1], "spread": [2.9, 2.4, 2.0]}, "notes_on_the_results": {"doubts": ["A stretch of its way has no located saddle, and a higher one may lie there.", "The step C₅H₁₃O₃Si* + H* → C₅H₁₄O₃Si uses up a cell's 2 remaining acidic H, so by itself it can take at most 2 of its 4 molecules, and only thins the layer.", "The layer is crowded, in that its weakest molecule gains 0.3 eV less than a lone one in r²SCAN+rVV10. Any one molecule's loss can relieve that, so a fast loss may only thin the layer."]}}, "loss_by_H₂": {"equation": "C₅H₁₃O₂Si* + H₂ → C₅H₁₄O₂Si + H*", "doubts": ["Some of these results are doubtful; see the notes after them."], "reaction_energy_with_the_by_product_in_the_gas_eV": {"r²SCAN+rVV10": 2.1, "rev-vdW-DF2": 1.87, "optB88-vdW": 2.33, "HSE06-D3(BJ)": 1.99, "ωB97M-V": 2.19, "spread": "0.46 eV (22%)"}, "vibrations": "calculated", "log10_rate_per_molecule_per_second": {"r²SCAN+rVV10": [-28.0, -22.1, -18.1], "rev-vdW-DF2": [-27.4, -21.6, -17.6], "optB88-vdW": [-28.2, -22.2, -18.2], "HSE06-D3(BJ)": [-28.0, -22.1, -18.0], "ωB97M-V": [-29.0, -22.9, -18.7], "spread": [1.6, 1.3, 1.1]}, "notes_on_the_results": {"doubts": ["This is of H₂'s binding. No bound state of the whole molecule was found.", "The layer is crowded, in that its weakest molecule gains 0.3 eV less than a lone one in r²SCAN+rVV10. Any one molecule's loss can relieve that, so a fast loss may only thin the layer."]}}, "notes_on_the_results": {"doubts": ["By r²SCAN+rVV10 this form wouldn't be taken up in 100 s at 100 Pa and then stay for a second, between 100 and 300 °C, so the layer may not form."]}}}, "precursor_on_a_full_layer": {"Ru(0001)": {"note": "These take the layer as given, though r²SCAN+rVV10 doesn't show it to stay at 250 or 350 °C.", "cell": "1.57 nm², with 175 atoms in the slab and its layer, 2×2 k-points and a cutoff of 540 eV", "not_searched": ["No further reaction was searched, since in the learned potential the precursor reacts freely with the face itself."], "whole_molecule": {"held_by": "bonding of its O to the face's Ru", "shortest_distances_Å": {"its O to the face's Ru": 2.03}, "height_of_its_Ru_above_the_undisturbed_layer's_highest_heavy_atom_Å": -2.5, "bader_charge_of_the_bound_molecule_e": -2.15, "binding_energy_eV": {"r²SCAN+rVV10": -4.01, "rev-vdW-DF2": -3.07, "optB88-vdW": -3.25, "spread": "0.94 eV (23%)"}, "vibrations": "estimated", "desorption": {"log10_prefactor_per_second_at_250_C": 17.7, "log10_rate_constant_per_second": {"r²SCAN+rVV10": [-29.8, -20.7, -14.6], "rev-vdW-DF2": [-18.6, -11.7, -7.0], "optB88-vdW": [-20.8, -13.4, -8.4], "spread": [11.2, 9.0, 7.6]}}}}, "SiO₂": {"note": "These take the layer as given, though r²SCAN+rVV10 doesn't show it to stay at 150 or 250 or 350 °C.", "doubts": ["Some of these results are doubtful; see the notes after them."], "whole_molecule": {"held_by": "no bond or hydrogen bond, going by distances", "shortest_distances_Å": {"its Ru to an inhibitor's H": 2.96}, "height_of_its_Ru_above_the_undisturbed_layer's_highest_heavy_atom_Å": 0.2, "bader_charge_of_the_bound_molecule_e": -0.06, "binding_energy_eV": {"r²SCAN+rVV10": -0.38, "rev-vdW-DF2": -0.3, "optB88-vdW": -0.44, "HSE06-D3(BJ)": -0.38, "spread": "0.14 eV (37%)"}, "vibrations": "estimated", "desorption": {"log10_prefactor_per_second_at_250_C": 15.4, "log10_rate_constant_per_second": {"r²SCAN+rVV10": [12.2, 12.9, "at once"], "rev-vdW-DF2": ["at once", "at once", "at once"], "optB88-vdW": [11.4, 12.2, 12.7], "HSE06-D3(BJ)": [12.2, 12.8, "at once"]}}}, "fastest_reaction_by_r²SCAN+rVV10_at_250_C": {"equation": "[C₅H₁₂O₂Si]H* + RuO₄ → [C₅H₁₂O₂Si]ORuO₂(OH)*, where the inhibitor's group is in square brackets", "doubts": ["Some of these results are doubtful; see the notes after them."], "sort": "an attack at a C–H bond of the inhibitor's, whose carbon is bonded to C", "lengths_at_its_top_Å": {"C–H, parting": 1.45, "H–O, forming": 1.13, "C–O, forming": 2.62}, "vibrations": "calculated and estimated", "log10_prefactor_per_second_at_250_C": 12.6, "notes_on_the_results": {"doubts": ["Its saddle wasn't followed down to the reactants and the products."]}}, "other_reactions": [{"equation": "O–H* + RuO₄ → O–RuO₃(OH)*", "doubts": ["Some of these results are doubtful; see the notes after them."], "notes_on_the_results": {"doubts": ["At 250 °C its product mostly falls back.", "Its saddle wasn't followed down to the reactants and the products."]}}], "notes_on_the_results": {"doubts": ["D3's coefficients for Ru switch near these structures, by a step of about 0.11 eV for each such atom, so HSE06-D3(BJ)'s values are less sure."]}}}, "precursor_on_a_layer_with_one_molecule_missing": {"Ru(0001)": {"note": "These take the layer as given, though r²SCAN+rVV10 doesn't show it to stay at 250 or 350 °C.", "cell": "1.57 nm², with 150 atoms in the slab and its layer, 2×2 k-points and a cutoff of 540 eV", "not_searched": ["No further reaction was searched, since in the learned potential the precursor reacts freely with the face itself."], "whole_molecule": {"held_by": "bonding of its O to the face's Ru", "shortest_distances_Å": {"its O to the face's Ru": 1.95}, "height_of_its_Ru_above_the_undisturbed_layer's_highest_heavy_atom_Å": -2.5, "bader_charge_of_the_bound_molecule_e": -1.53, "binding_energy_eV": {"r²SCAN+rVV10": -4.78, "rev-vdW-DF2": -4.2, "optB88-vdW": -4.35, "spread": "0.58 eV (12%)"}, "vibrations": "estimated", "desorption": {"log10_prefactor_per_second_at_250_C": 17.7, "log10_rate_constant_per_second": {"r²SCAN+rVV10": [-39.0, -28.1, -20.8], "rev-vdW-DF2": [-32.1, -22.6, -16.1], "optB88-vdW": [-33.9, -24.0, -17.3], "spread": [6.9, 5.5, 4.7]}}}, "fastest_reaction_by_r²SCAN+rVV10_at_250_C": {"equation": "RuO₄ → its products* (Ru–O parted)", "doubts": ["Some of these results are doubtful; see the notes after them."], "sort": "the reaction of a pose as DFT relaxed it", "reaction_energy_eV": {"r²SCAN+rVV10": -6.51, "rev-vdW-DF2": -5.72, "optB88-vdW": -5.78, "spread": "0.79 eV (12%)"}, "vibrations": "estimated", "notes_on_the_results": {"doubts": ["No barrier was found on the path to its product, so its rate is an upper limit.", "That nothing hinders its way from the gas is the learned potential's finding alone."]}}, "other_reactions": [{"equation": "RuO₄ → RuO₃* + O*", "doubts": ["Some of these results are doubtful; see the notes after them."], "r²SCAN+rVV10": {"reaction_energy_eV": -5.89}, "notes_on_the_results": {"doubts": ["Its saddle wasn't followed down to the reactants and the products."]}}]}, "SiO₂": {"note": "These take the layer as given, though r²SCAN+rVV10 doesn't show it to stay at 150 or 250 or 350 °C.", "not_searched": ["The products of addition of the face's O–H to its oxo ligand didn't keep their bonds as DFT relaxed them."], "whole_molecule": {"held_by": "no bond or hydrogen bond, going by distances", "shortest_distances_Å": {"its Ru to an inhibitor's O": 3.17}, "height_of_its_Ru_above_the_undisturbed_layer's_highest_heavy_atom_Å": -2.1, "bader_charge_of_the_bound_molecule_e": -0.06, "binding_energy_eV": {"r²SCAN+rVV10": -0.69, "rev-vdW-DF2": -0.55, "optB88-vdW": -0.77, "HSE06-D3(BJ)": -0.69, "spread": "0.22 eV (32%)"}, "vibrations": "estimated", "desorption": {"log10_prefactor_per_second_at_250_C": 15.4, "log10_rate_constant_per_second": {"r²SCAN+rVV10": [8.6, 9.9, 10.8], "rev-vdW-DF2": [10.2, 11.2, 11.9], "optB88-vdW": [7.5, 9.1, 10.1], "HSE06-D3(BJ)": [8.5, 9.8, 10.7], "spread": [2.7, 2.1, 1.8]}}}, "fastest_reaction_by_r²SCAN+rVV10_at_250_C": {"equation": "[C₅H₁₂O₂Si]H* + RuO₄ → [C₅H₁₂O₂Si]ORuO₂(OH)*, where the inhibitor's group is in square brackets", "sort": "an attack at a C–H bond of the inhibitor's, whose carbon is bonded to O", "lengths_at_its_top_Å": {"C–H, parting": 1.42, "H–O, forming": 1.17, "C–O, forming": 2.68}, "reaction_energy_eV": {"r²SCAN+rVV10": -1.74, "rev-vdW-DF2": -1.37, "optB88-vdW": -1.52, "HSE06-D3(BJ)": -2.45, "spread": "1.08 eV (62%)"}, "vibrations": "calculated and estimated", "log10_prefactor_per_second_at_250_C": 11.3}}}, "comparison": {"about": "These are calculated steps on ideal slabs, and no forecast of whether or where a film grows, even where the methods agree. A rule that we built on such steps called 22 of 50 published cases of selective deposition rightly (44%), where always saying “no selectivity” gets 25. What follows comes from the same states as the rates above. The precursor's uptake is how often an empty site gains it for at least a second. Where the bound molecule stays that long, every collision is assumed to count, less any that a calculated saddle before that state turns back. Otherwise it's the collisions times the chance of its likeliest reaction that leaves its central atom there. It has a range where a product can fall back or carry that atom off, or where the whole molecule, if it ignored its neighbours, would fill most sites but leaves within a second, as the further step that uses that state up takes a second or no time. Where r²SCAN+rVV10 has a by-product leave within that second, its calculated exit is the further step, and gives no range. By our own criterion the inhibitor stays where a lone molecule takes the layer's form within 100 s at 100 Pa, and then can't return to the gas within a second. A form that loses an H to a metal, or an acidic one to a bare metallic nitride's N or a metal's adsorbed O (whose hop to the metal is assumed), stays instead unless it's over 0.2 eV uphill in free energy, with that H adsorbed or gone as H₂ at 0.1 Pa, and always where we lack the H's energy. The layer is then taken to be complete, unless heat removes one of its molecules, or takes one over the top of a scission on a metal (other than a β hydrogen's), within a second, which may only thin it, and the precursor then has no rate. Nor has it where a form that wouldn't last crosses such a top, or loses one of two fragments other than H, sooner than it returns to the gas. Otherwise, where no form stays the surface is taken to be clean, though a few molecules may still break there, and where only another form does, whose layer wasn't calculated, the precursor has no rate. A layer is full by our own cut-off on what a further molecule gains, and a missing molecule's site is as it was before the inhibitor came. Further bonds, cross-links and reactions of a molecule's leftover ligands are left out, and only a few sorts of loss were searched. A form that has given off a by-product is assumed not to return, though on a hydroxylated oxide it might, by taking a neighbouring OH's proton.", "the_inhibitor's_fate": {"Ru(0001)": {"note": "These leave out a possible way of decomposing, which wasn't searched.", "r²SCAN+rVV10": ["stays but loses a further H", "thins or decomposes", "thins or decomposes"], "rev-vdW-DF2": ["thins or decomposes", "thins or decomposes", "thins or decomposes"], "optB88-vdW": ["stays but loses a further H", "thins or decomposes", "thins or decomposes"]}, "SiO₂": {"r²SCAN+rVV10": ["reacts too slowly to stay", "reacts too slowly to stay", "reacts too slowly to stay"], "rev-vdW-DF2": ["reacts too slowly to stay", "reacts too slowly to stay", "reacts too slowly to stay"], "optB88-vdW": ["reacts too slowly to stay", "stays", "stays"], "HSE06-D3(BJ)": ["reacts too slowly to stay", "reacts too slowly to stay", "reacts too slowly to stay"], "ωB97M-V": ["reacts too slowly to stay", "reacts too slowly to stay", "reacts too slowly to stay"]}}, "log10_of_the_precursor's_uptake_on_Ru(0001)_over_that_on_SiO₂": {"without the inhibitor": {"r²SCAN+rVV10": ["11.3 to 23.4", "10.0 to 22.0", "9.1 to 21.1"], "rev-vdW-DF2": ["12.2 to 24.7", "10.7 to 23.1", "9.6 to 21.9"], "optB88-vdW": ["10.1 to 22.2", "9.0 to 21.1", "8.2 to 20.3"], "spread": [2.5, 2.0, 1.6]}}, "at_250_C": {"the inhibitor": "By r²SCAN+rVV10, on Ru(0001) the inhibitor thins or decomposes, and on SiO₂ it reacts too slowly to stay. On Ru(0001) heat removes a better-held molecule of the layer in about 10^-1 s (C₆H₁₅O₃Si* → C₆H₁₄O₃Si + H*, +2.1 eV), which may only thin it, as it's crowded. What that leaves can differ from the calculated gap. On SiO₂ the inhibitor would react in about 10^3.2 s, so a longer dose or a slightly lower barrier would leave some of it. By optB88-vdW, on SiO₂ it stays.", "without the inhibitor": "By r²SCAN+rVV10, on Ru(0001) the precursor binds by 4.8 eV and stays, and is assumed to be taken up at every collision, which is an upper limit, as any barrier on its way in is left out. On SiO₂ the precursor is taken up by reacting (O–H* + RuO₄ → O–RuO₃(OH)*), at under 10^-10 s⁻¹, or at about 10^-6 s⁻¹ if that product, which can fall back, is used up at once. Its calculated uptake is at least tenfold faster on Ru(0001) by all 3 methods."}}, "run_times": {"about": "Measured hours of all the calculations that this pair draws on, most of which other records share. A card is a GPU.", "programs": ["dft", "dft", "PET-MAD-S 1.6.0", "simple-dftd3 1.7"], "r²SCAN+rVV10": {"core_hours": 1916.31, "card_hours": 1.62}, "rev-vdW-DF2": {"core_hours": 204.82}, "optB88-vdW": {"core_hours": 251.95}, "HSE06-D3(BJ)": {"core_hours": 0.21, "card_hours": 0.22}, "ωB97M-V": {"core_hours": 0.58, "card_hours": 0.29}, "searches, and other runs": {"core_hours": 639.76, "card_hours": 0.23}}}